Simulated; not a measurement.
{"formula": "YPtSb", "space_group": "F-43m", "property": "relaxed structure and formation energy", "method": {"name": "r²SCAN", "program": "our DFT code", "known_error": "On compounds other than oxides and halides in our tests, it missed measured formation enthalpies by 0.06 eV per atom and volumes by 1.6% on average."}, "notes": ["A learned potential took the relaxation's first steps, and DFT finished it. No distortion of lower symmetry was looked for, except any that an order of spins or orbitals brings, so the crystal may be unstable against one.", "The values with spin–orbit coupling rest on a further run, with no atom moved. All the others leave it out. In our tests on six compounds, our DFT code and VASP differed by 0.01 eV per atom on average in the coupling's effect on the formation energy.", "The hull is built from a list of measured and predicted phases of these elements, in the same method. Most of those were relaxed by a learned potential and then loosely by DFT, which in a few left the potential's cell as it was.", "In our tests the cohesive energies of 22 transition metals missed by 0.4 eV per atom on average, and a compound carries its elements' errors in proportion.", "Its two gaps alone don't show whether spin–orbit coupling has inverted the bands.", "With spin–orbit coupling a gap in r²SCAN is usually too narrow, unless the bands are inverted, so it needn't be nearer the real one than the gap without."], "caution": "Some of these results are doubtful; see the notes after them.", "structure": {"cell": {"a": 6.585}, "sites": [["Y", "4a", 0, 0, 0], ["Pt", "4c", 0.25, 0.25, 0.25], ["Sb", "4b", 0.5, 0.5, 0.5]], "relaxed_in": "r²SCAN", "before_relaxation": {"source": "a measured one from the Crystallography Open Database", "space_group": "F-43m", "cell": {"a": 6.516}, "sites": [["Y", "4a", 0, 0, 0], ["Pt", "4c", 0.25, 0.25, 0.25], ["Sb", "4b", 0.5, 0.5, 0.5]]}}, "values": {"formation_energy_eV_per_atom": -1.358, "energy_above_hull_meV_per_atom": 0, "cohesive_energy_eV_per_atom": 5.47, "band_gap_eV": 0.46, "gap_is_direct": true, "least_direct_gap_eV": 0.46, "density_g_per_cm3": 9.44, "volume_Å3_per_atom": 23.79, "magnetic_order": "none", "formation_energy_with_spin_orbit_eV_per_atom": -1.337, "band_gap_with_spin_orbit_eV": 0.25, "least_direct_gap_with_spin_orbit_eV": 0.25, "dimensions_of_bonding": 3, "is_polar": false, "nearest_neighbours_Å": {"Pt–Sb": 2.85, "Y–Pt": 2.85}, "neighbours": {"Y": "4 Pt at 2.85 Å and 6 Sb at 3.29 Å", "Pt": "4 Y at 2.85 Å and 4 Sb at 2.85 Å", "Sb": "4 Pt at 2.85 Å and 6 Y at 3.29 Å"}, "lowest_mixture_of_other_formulas": [{"formula": "Y3Pt3Sb4", "space_group": "I-43d", "share_of_atoms": 0.667, "formation_energy_eV_per_atom": -1.132, "structure_is_by_analogy": true}, {"formula": "YPt2", "space_group": "Cmcm", "share_of_atoms": 0.2, "formation_energy_eV_per_atom": -1.216, "structure_is_from": "our own calculations"}, {"formula": "YSb", "space_group": "Fm-3m", "share_of_atoms": 0.133, "formation_energy_eV_per_atom": -1.399, "structure_is_from": "the Materials Project"}], "energy_above_that_mixture_meV_per_atom": -173}, "measured": ["Measured at an unlisted temperature: a = 6.516 Å (Proc. Rare Earth Res. Conf., 11th 2, 642, 1974; COD 1537831). The relaxed volume is 3.2% larger.", "Measured: band gap 0.16 eV (high-temperature resistivity).", "Measured: volume 23.05 Å³/atom (diffraction)."], "notes_on_the_results": {"notes": ["With a gap as narrow as this crystal's, r²SCAN can put the wrong valley lowest, as it does in Ge.", "The formation energy is relative to hcp Y (ferromagnetic in r²SCAN, unlike the real metal; the moments lower it by about 40 meV per atom), fcc Pt and rhombohedral Sb.", "The YPt₂ in the mixture lies 45 meV per atom below a measured form, which is in space group Fd-3m (COD 2310882).", "Learned potentials relaxed some other structures of this formula and put them higher, and DFT didn't calculate them. The nearest are in space groups P6_3mc and P6_3/mmc, and are estimated to lie about 115 and 145 meV per atom higher.", "The relaxed crystal is itself among the listed phases, one from the Materials Project, and the Materials Project or the COD lists a sample in its space group.", "No moments survive from a start with parallel spins.", "The band gap is direct, at Γ.", "Without spin–orbit coupling, a narrow gap in r²SCAN of a compound of Sb, Te, Hg or Tl can be too wide as well as too narrow."]}, "run_times": {"relaxation_and_ground_state": ["Our DFT code, r²SCAN single point, 3 runs (3 atoms): from 1 s (6×6×6 k-mesh) to 7 s (5×5×5 k-mesh, spin-polarised) on 4 vCPUs, summing to 12 s.", "Our DFT code, r²SCAN relaxation (3 atoms, 7×7×7 k-mesh, 4 steps): 11 s on 4 vCPUs (Intel Xeon).", "Our DFT code, r²SCAN single point with band energies, 2 runs (3 atoms, 7×7×7 k-mesh): 3 s (bands at 2 k-points) and 5 s (bands at 72 k-points) on 4 vCPUs (Intel Xeon).", "Our DFT code, r²SCAN+SOC single point with band energies, 2 runs (3 atoms, 6×6×6 k-mesh): 5 s (bands at 8 k-points) and 26 s (with a search for the band edges) on 4 vCPUs.", "Together these used 4.1 vCPU-minutes."]}}